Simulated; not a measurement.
{"formula": "YbAgF4", "space_group": "I4/mcm", "property": "band gap", "method": {"name": "HSE06, without phonons or spin–orbit coupling", "program": "dft", "known_error": "We have no test on such magnets, and in our tests on 44 magnetic insulators of 3d metals HSE06 missed the measured gap by 0.7 eV on average."}, "notes": ["Spin–orbit coupling, which is left out, splits a partly filled f shell, and may change this gap markedly.", "Coordinates of k are in the reciprocal axes of the conventional cell.", "The remaining notes are on the crystal's structure and ground state.", "r²SCAN binds trivalent Yb too weakly, by about 0.6 eV for each Yb atom beyond its usual error, and divalent YbCl₂ by 0.4, in our tests against measurement. It also puts Yb's filled 4f levels too high, which narrows the gap of a compound of divalent Yb or closes it.", "r²SCAN can choose the wrong magnetic order, or give one to a crystal that really has none."], "caution": "The crystal's structure or ground state is in some doubt; see the notes after the results.", "values": {"band_gap_eV": 3.79, "gap_type": "direct", "valence_top_at": "zone-boundary point k = (0.5, 0.5, 0)", "conduction_bottom_at": "zone-boundary point k = (0.5, 0.5, 0)", "least_direct_gap_eV": 3.79, "band_gap_with_spin_orbit_eV": null}, "structure": {"cell": {"a": 5.292, "c": 11.94}, "sites": [["Ag", "4d", 0, 0.5, 0], ["Yb", "4a", 0, 0, 0.25], ["F", "16l", 0.2094, 0.7094, 0.1479]], "relaxed_in": "r²SCAN", "starting_structure": "a guess, made by putting other elements into another crystal's structure, and relaxing or resizing it with learned potentials"}, "ground_state": {"method": "r²SCAN", "program": "dft", "energy_above_hull_meV_per_atom": 0, "band_gap_eV": 0.44, "band_gap_with_spin_orbit_eV": 0.44, "magnetic_order": "antiferromagnetic", "kind_of_order_is_decided_in_this_method": false}, "notes_on_the_results": {"notes": ["The conduction bands are as low at the zone-boundary point k = (0.5, 0.5, 0.5), to within 0.01 eV.", "HSE06 with spin–orbit coupling isn't set up here for magnets. The change that the coupling makes in r²SCAN would leave a gap of 3.80 eV, but what it does to this partly filled shell there needn't hold in HSE06.", "The remaining notes are on the crystal's structure and ground state.", "The magnetic order is undecided, since the lowest states are too close to rank with confidence.", "The gap depends on the order: in r²SCAN and on the same k-points, another state, with a net moment of 1.0 μB per formula unit, has a gap that is 0.07 eV narrower."]}, "run_times": {"this_property": ["HSE06 single point with band energies (12 atoms, 75 k-points, bands at 5 k-points, spin-polarised): 2.8 min on 16 vCPUs (AMD EPYC)."]}}